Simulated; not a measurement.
{"subject": "Diffusion of one Mn adatom on Ir(111) under 1.5% of biaxial tension", "series": ["Adatoms on Ir(111) under 1.5% of biaxial tension, in which the adatom changes", "Mn adatoms on Ir(111), under strain, in which the biaxial strain changes"], "substrate": "The cell has Ir₆₄ and one adatom, in 11.01 × 11.01 Å at 60°, and is 22.1 Å high. It was cut from the fcc crystal (a = 3.834 Å in r²SCAN+rVV10), with close-packed rows along x, and its lowest 32 atoms are held. The clean slab was relaxed in each semilocal method, also from one random shake, which found nothing lower by over 0.02 eV. No other reconstruction was tried, whatever the real face does.", "method": {"r²SCAN+rVV10": "Plane-wave PAW in the DFT code, with a cutoff of 570 eV (the middle of a smooth one), 3 × 3 k-points centred on Γ, Gaussian smearing of 0.15 eV extrapolated to zero, and a dipole correction. Spin is collinear, with a free moment. Each site and saddle is converged to 0.03 eV/Å on DFT's own forces, and each saddle's DFT curvature along its path is negative or nearly zero, unless a doubt says otherwise. Forces had an SCF tolerance of 1e-6 eV an atom, which is looser than the default. Each energy had the default, and the program's search for lower electronic states.", "PBEsol": "Converged in the same way at its own lattice constant (-0.1%), with a cutoff of 420 eV. Its points began at r²SCAN+rVV10's, and it had no search of its own for other sites or paths.", "RPBE": "Converged in the same way at its own lattice constant (+1.4%), with a cutoff of 420 eV. Its points began at r²SCAN+rVV10's, and it had no search of its own for other sites or paths.", "search": "The learned potential PET-OMat-S v1.0.0, corrected to this case's 10 r²SCAN+rVV10 points, proposed the structures. From 6 unlike places it found 2 sites and traced 2 paths between sites, and 4 exchanges with one surface atom, of which DFT followed the lowest if it came within about 0.6 eV of the hops. Every energy here is DFT's, but which sites a saddle joins, and the stability of each point in other directions, rest on that corrected potential. An exchange that DFT didn't follow can still end far below the adatom's lowest site.", "left_out": "The energies have no zero-point or thermal part, and no spin–orbit coupling. The cell is neutral, and the surface has no defects but those named."}, "known_errors": ["No measurement on a strained, capped, alloyed or partly covered metal was compared. Against 87 measured barriers on flat faces, mostly of metals, r²SCAN+rVV10's median error is 26% (0.08 eV), more often too high than too low, which misses our mark of 20%. Between cases that share an adatom or a substrate and differ by over 0.1 eV, it has the right order in 169 of 186 pairs, with a mean error of 47% of the mean difference. The measurements have errors too, and those of different laboratories sometimes differ severalfold. On the 67 that all three have, the median errors are 25% in r²SCAN+rVV10, 26% in PBEsol and 19% in RPBE.", "Against 26 measured adsorption energies of metal atoms, nearly all on metals, r²SCAN+rVV10's median error is 26% (0.53 eV; always guessing the measured median gives 15%), and it binds too strongly in 21. That misses our mark of 10%.", "A harder search from other starts, begun on another potential, was made for 24 random cases of this sort. It changed none of 31 barriers by over 0.03 eV, and 2 more had a value in only one of the searches. Rearranged structures are only met by chance, and it met one over 0.1 eV below the usual search's lowest in 1 of those cases. In one its lowest site was 1.6 eV (20%) higher.", "In 15 random cases on flat metals, two more layers with a finer k-mesh and more vacuum changed barriers by a mean of 0.01 eV (2% of their mean size) and at most 0.03 eV, and adsorption energies by a mean of 0.04 eV (1% or less of their mean size) and at most 0.14 eV. In 1 case the larger cell gave no barrier. In one more the two cells' lowest sites were unlike structures, 2.8 eV apart.", "In 11 random cases on flat metals, a wider cell changed barriers by a mean of 0.01 eV (3% of their mean size) and at most 0.07 eV, and adsorption energies by a mean of 0.04 eV (1% of their mean size) and at most 0.11 eV. In one more the two cells' lowest sites were unlike structures, 1.1 eV apart."], "meanings": "An adsorption energy is from the clean slab and the free atom, and is negative where the atom binds. A barrier for hopping is the highest saddle on the lowest route that was found from the adatom's lowest site to a copy of it, less that site's energy. A structure counts as rearranged, and not as a site, if an atom of the slab has left its place, or if the adatom lies over 2 Å below where it would touch the slab from above (by covalent radii).", "doubts": ["Some of these results are doubtful; see the notes after them."], "energies_eV": {"barrier for hopping, in the easiest direction": {"r²SCAN+rVV10": 0.199, "PBEsol": 0.238, "RPBE": 0.197}, "adsorption energy": {"r²SCAN+rVV10": -4.038, "PBEsol": -4.288, "RPBE": -3.378}}, "agreement_between_methods": ["The barrier for hopping spans 0.041 eV among these 3 methods, or 19% of their mean size.", "The adsorption energy spans 0.910 eV among these 3 methods, or 23% of their mean size.", "They agree on the sign of each energy that more than one of them gives."], "rates_per_second": {"about": "At 25, 100, 250 and 400 °C, for crossing one copy of that saddle from the site that its barrier counts from, by transition-state theory with no tunnelling or recrossing. Every method takes r²SCAN+rVV10's prefactors, which treat the adatom alone, on a held slab, as a quantum harmonic oscillator. The prefactors haven't been checked against measurements, and an error of 0.1 eV in a barrier changes a rate 49-fold at 25 °C and 5.6-fold at 400 °C.", "hopping, in the easiest direction": {"prefactor": "2.5e12, 2.5e12, 2.5e12, 2.5e12 (from vibrations of 3.3, 3.3 and 6.4 THz at the site, and 4.2 and 6.6 THz across the saddle)", "r²SCAN+rVV10": "1.1e9, 5.2e9, 3.1e10, 8.2e10", "PBEsol": "2.4e8, 1.5e9, 1.3e10, 4.2e10", "RPBE": "1.2e9, 5.5e9, 3.2e10, 8.5e10", "fastest_over_slowest": "4.9, 3.6, 2.5, 2"}}, "routes_in_r²SCAN+rVV10": {"barrier for hopping, in the easiest direction": "Routes of this height span the whole plane. On the corrected potential one of them has 2 moves, of 1.6 and 1.6 Å, and advances by (1.4, -2.4) Å."}, "sites_and_saddles_in_r²SCAN+rVV10": {"lowest site": {"place": "an hcp hollow (above an atom of the second layer)", "nearest_neighbours_A": "3 Ir at 2.52", "height_over_the_clean_slab's_outermost_atom_A": 1.93, "most_displaced_atom_of_the_slab": "Ir, by 0.09 Å", "adatom's_Bader_charge_e": 0.82, "adatom's_Hirshfeld_moment_muB": 4.42, "cell's_moment_muB": 4.07, "change_in_the_work_function_eV": -0.82, "atoms_around_the_adatom_A": "Mn 0.00 0.00 0.00; Ir 0.00 -1.67 -1.89; Ir 1.45 0.84 -1.89; Ir -1.45 0.84 -1.89; Ir 2.76 -1.59 -1.92; Ir -2.76 -1.59 -1.92; Ir 0.00 3.19 -1.92; Ir 0.00 0.00 -4.06"}, "saddle of the hop": {"energy_over_the_lowest_site_eV": 0.199, "place": "a bridge", "nearest_neighbours_A": "2 Ir at 2.46", "height_over_the_clean_slab's_outermost_atom_A": 1.99, "most_displaced_atom_of_the_slab": "Ir, by 0.09 Å", "adatom's_Bader_charge_e": 0.82, "adatom's_Hirshfeld_moment_muB": 4.51, "cell's_moment_muB": 4.35, "change_in_the_work_function_eV": -0.88, "adatom's_rough_share_of_the_motion_along_the_path": 0.97, "atoms_around_the_adatom_A": "Mn 0.00 0.00 0.00; Ir 0.68 1.30 -1.97; Ir -0.79 -1.24 -1.97; Ir 2.00 -1.15 -1.95; Ir -2.13 1.23 -1.95; Ir 3.39 1.23 -1.98; Ir 0.63 -3.56 -1.98"}, "other site 1": {"energy_over_the_lowest_site_eV": 0.077, "place": "an fcc hollow (above no atom of the second layer)", "nearest_neighbours_A": "1 Ir at 2.53, 2 Ir at 2.54", "height_over_the_clean_slab's_outermost_atom_A": 1.97, "most_displaced_atom_of_the_slab": "Ir, by 0.07 Å", "adatom's_Bader_charge_e": 0.82, "adatom's_Hirshfeld_moment_muB": 4.44, "cell's_moment_muB": 4.15, "change_in_the_work_function_eV": -0.86, "atoms_around_the_adatom_A": "Mn 0.00 0.00 0.00; Ir 0.00 1.64 -1.93; Ir -1.42 -0.82 -1.93; Ir 1.42 -0.82 -1.93; Ir 0.00 -3.19 -1.96; Ir -2.77 1.60 -1.96; Ir 2.77 1.60 -1.96"}}, "clean_surface": {"work_function_eV": {"r²SCAN+rVV10": 5.58, "PBEsol": 5.57, "RPBE": 5.31}, "top_layer's_d_band_centre_from_the_Fermi_level_eV": {"r²SCAN+rVV10": {"Ir": -2.21}}}, "free_atom": {"moment_muB": {"r²SCAN+rVV10": 5.0, "PBEsol": 5.0, "RPBE": 5.0}}, "notes_on_the_results": {"doubts": ["For the clean slab, the program warned in r²SCAN+rVV10 that it couldn't rule out a lower magnetic state."]}, "run_times": ["r²SCAN+rVV10 relaxation of a bulk metal in the DFT code (1 atoms): 12 s on 8 vCPUs (AMD EPYC).", "r²SCAN+rVV10 relaxation of a clean slab (64 atoms): 1,209 s on 16 vCPUs (AMD EPYC).", "search for sites and paths on the learned potential PET-OMat-S v1.0.0 (65 atoms): 212 s on 8 vCPUs (Intel Xeon).", "r²SCAN+rVV10 single points that steer the search in the DFT code, 2 runs (65 atoms): 16 to 19 s each on one H100.", "search for sites and paths on the learned potential PET-OMat-S v1.0.0, corrected to the DFT points so far, 2 runs (65 atoms): 60 to 140 s each on 8 vCPUs (AMD EPYC, Intel Xeon).", "r²SCAN+rVV10 points that settle a minimum, and its search for lower states, in the DFT code, 2 runs (65 atoms): 38 to 46 s each on one H100.", "r²SCAN+rVV10 points that settle a saddle, and its search for lower states, in the DFT code (65 atoms): 59 s on one H100.", "r²SCAN+rVV10 single point of a clean slab, with the search for lower states, in the DFT code (64 atoms): 2,660 s on 16 vCPUs (AMD EPYC).", "r²SCAN+rVV10 states of a free atom in the DFT code (1 atoms): 38 s on 8 vCPUs (AMD EPYC).", "r²SCAN+rVV10 single points for the adatom's vibrations in the DFT code, 2 runs (65 atoms): 35 to 37 s each on one H100.", "PBEsol relaxation of a bulk metal in the DFT code (1 atoms): 8 s on 8 vCPUs (AMD EPYC).", "PBEsol relaxation of a clean slab, 2 runs (64 atoms): 33 to 259 s each on 16 vCPUs (AMD EPYC, Intel Xeon).", "PBEsol single point of a clean slab, with the search for lower states, in the DFT code (64 atoms): 308 s on 16 vCPUs (AMD EPYC).", "PBEsol states of a free atom in the DFT code (1 atoms): 10 s on 8 vCPUs (AMD EPYC).", "PBEsol points that settle a minimum, and its search for lower states, in the DFT code, 2 runs (65 atoms): 22 to 28 s each on one H100.", "PBEsol points that settle a saddle, and its search for lower states, in the DFT code (65 atoms): 30 s on one H100.", "RPBE relaxation of a bulk metal in the DFT code (1 atoms): 9 s on 8 vCPUs (AMD EPYC).", "RPBE relaxation of a clean slab, 2 runs (64 atoms): 30 to 419 s each on 16 vCPUs (AMD EPYC).", "RPBE single point of a clean slab, with the search for lower states, in the DFT code (64 atoms): 255 s on 16 vCPUs (AMD EPYC).", "RPBE states of a free atom in the DFT code (1 atoms): 13 s on 8 vCPUs (AMD EPYC).", "RPBE points that settle a minimum, and its search for lower states, in the DFT code, 2 runs (65 atoms): 28 to 32 s each on one H100.", "RPBE points that settle a saddle, and its search for lower states, in the DFT code (65 atoms): 35 s on one H100."]}